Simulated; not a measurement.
{"formula": "Ag3GeF7", "space_group": "Cm", "property": "band gap under pressure", "method": {"name": "r²SCAN, from cells of slightly less and more volume with the shape and atoms relaxed, at 0 K", "program": "dft", "known_error": "In our tests of r²SCAN on nine mostly stiff crystals without moments, the gap's dE/d ln V was on average 1.0 eV from the measured one and its dE/dP 7 meV per GPa, though a soft crystal's error per GPa can be many times that."}, "notes": ["The remaining notes are on the crystal's structure and ground state.", "r²SCAN puts Cu's and Ag's filled d levels too high, so such a compound's gap is typically 1 to 2 eV too narrow, and can close."], "caution": "The crystal's structure or ground state is in some doubt; see the notes after the results.", "structure": {"cell": {"a": 7.933, "b": 7.545, "c": 5.74, "beta": 116.8}, "sites": [["Ag", "2a", 0, 0, 0], ["Ag", "4b", 0.0199, 0.2334, 0.4023], ["Ge", "2a", 0.5078, 0, 0.9138], ["F", "2a", -0.0115, 0, 0.6073], ["F", "2a", 0.3855, 0, 0.1173], ["F", "2a", 0.6434, 0, 0.7306], ["F", "4b", 0.1632, 0.3291, 0.1262], ["F", "4b", 0.359, 0.1709, 0.7092]], "relaxed_in": "r²SCAN", "starting_structure": "a calculated one from the Alexandria database"}, "values": {"gap_slope_with_pressure_meV_per_GPa": -32.3, "gap_slope_with_log_volume_eV": 1.3, "least_direct_gap_slope_with_log_volume_eV": 1.08, "hydrostatic_bulk_modulus_GPa": 40.3}, "ground_state": {"method": "r²SCAN", "program": "dft", "energy_above_hull_meV_per_atom": 26, "band_gap_eV": 1.23, "magnetic_order": "none"}, "notes_on_the_results": {"notes": ["With 2% less and more volume (steps of 0.02 in ln V), and the shape and atoms relaxed, the pressure changes by +0.85 and −0.76 GPa, which is a bulk modulus of 40.3 GPa. Each 1% of volume changes a by 1.32%, b by −0.05% and c by 0.37%, and the angles too.", "The r²SCAN gap changes by −22 meV when squeezed and by +30 meV when stretched, so dE/d ln V is 1.30 eV and dE/dP is −32.3 meV per GPa.", "The least direct gap changes by −21 meV when squeezed and by +22 meV when stretched, so its dE/d ln V is 1.08 eV and its dE/dP is −26.9 meV per GPa.", "The remaining notes are on the crystal's structure and ground state.", "The crystal's relaxation moved far from the starting structure."]}, "run_times": {"this_property": ["r²SCAN relaxation in a fixed cell, 9 runs (11 atoms, 245 k-points): from 12 s (1 step) to 27 s (6 steps) on 16 vCPUs (AMD EPYC), summing to 3.2 min.", "r²SCAN single point with band energies, 3 runs (11 atoms, 60 k-points, bands at 66 k-points): 20 to 22 s each on 4 vCPUs (AMD EPYC), summing to 64 s.", "Together these used 55 vCPU-minutes."]}}